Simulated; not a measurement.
{"formula": "Pt5SiSb", "space_group": "P4/mmm", "property": "Mössbauer parameters", "of": {"nucleus": "121Sb"}, "method": {"name": "r²SCAN", "program": "dft", "known_error": "In our tests its isomer shifts missed 16 measured ones by 0.5 mm/s on average, and its quadrupole couplings missed 83 measured ones of various elements, three of them Sb's, by 10% in the median."}, "notes": ["The parameters are for atoms at rest. Velocities are for the γ ray of 37.13 keV. The coupling is eQVzz, for the ground level's tabulated quadrupole moment Q of −543 mb (Stone, IAEA, INDC(NDS)-0833, 2021).", "The isomer shift is against InSb, from the density at the nucleus by a straight line that is fitted to the measured shifts of 16 sites. In our tests that line put InSb itself at +0.47 mm/s, and not at zero. How well it ranks similar crystals hasn't been tested.", "Spin–orbit coupling is left out, which can move the gradients at and beside Pt and Sb. In our tests it moved some heavy elements' by next to nothing, and Bi's in Bi₂Se₃ by over half."], "caution": "The crystal's structure or ground state is in some doubt; see the notes after the results.", "values": {"sites": {"Sb": {"isomer_shift_mm_per_s": 0.54, "quadrupole_coupling_mm_per_s": -3.36, "Vzz_1e21_V_per_m2": 7.67, "asymmetry": 0, "Vzz_axis": "along c"}}}, "structure": {"cell": {"a": 3.959, "c": 7.205}, "sites": [["Pt", "1a", 0, 0, 0], ["Pt", "4i", 0, 0.5, 0.2998], ["Si", "1b", 0, 0, 0.5], ["Sb", "1c", 0.5, 0.5, 0]], "relaxed_in": "r²SCAN", "starting_structure": "a calculated one from the Materials Project"}, "ground_state": {"method": "r²SCAN", "program": "dft", "energy_above_hull_meV_per_atom": 58, "magnetic_order": "none"}, "notes_on_the_results": {"notes": ["By Löwdin's projections, Sb's valence shell holds 1.68 s and 3.19 p electrons, of which the p orbital along the axis of Vzz holds 1.06 electrons, and the two across it 1.07 each on average. These counts move charge from anions to cations, so they compare only between sites with like neighbours, and to about 0.03 electron. In our tests an imbalance of under 0.2 electron followed the gradient poorly. In a few test crystals an s electron was worth about −19 mm/s of shift, and a p electron +1.", "The remaining notes are on the crystal's structure and ground state.", "Learned potentials relaxed some other structures of this formula and put them higher, and DFT didn't calculate them, so one may still be lower."]}, "run_times": {"this_property": ["r²SCAN single point with electric field gradients (7 atoms, 3,584 k-points): 14 s on 16 vCPUs (AMD EPYC).", "r²SCAN single point with electric field gradients (7 atoms, 1,536 k-points): 22 s on 4 vCPUs (AMD EPYC).", "r²SCAN single point (7 atoms, 810 k-points): 19 s on 4 vCPUs (AMD EPYC).", "Together these used 6.5 vCPU-minutes."]}}